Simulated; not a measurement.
{"material": "amorphous SiO₂/largely crystalline HfO₂ with an oxide layer of 75% Dy and 25% Ca", "family": "dipole layers between amorphous silica and largely crystalline hafnia", "design": {"dopant": "Ca", "codopant": "Dy", "share": 75}, "added_cations_1e14_per_cm2": {"Ca": 1.81, "Dy": 5.44}, "method": "Learned potentials made this structure. NEP89 quenched the two films, and PET-MAD relaxed them, and then, with every mass set to 25 u, melted the middle of the stack at 5000 K, held it at 3200 K for 4.5 ps, cooled it to 1400 K in 9 ps and then to 100 K, and relaxed it. r²SCAN in our DFT code at 500 eV (PAW, Γ point, dipole correction) then relaxed it for up to 12 steps, towards 0.12 eV/Å. Atoms tagged 0 stayed where the potentials put them, and those tagged 2 moved as one body. The undoped stacks' and crystalline oxides' values were calculated beforehand in our DFT code, with the same PAW files. A threshold shift is the vacuum step of a blank, which is the same stack with a layer of HfO₂, less this stack's. The learned potential is poor for open 4f shells, so it melted Y in place of Dy, and only the DFT relaxation tells the two apart. There Dy is trivalent, with its 4f electrons held in the core, so their levels are left out of the gap.", "check_against_measurements": "This method missed its check: for six elements, differences between mean shifts were 0.32 V off, where 0.25 was allowed and predicting no change gives 0.44. That supports a large change's direction, and not its size. The other quantities are unchecked. No measured shift was compared for Ca. Measured with Dy alone, in other stacks: about −0.25 V from a 1 nm cap, of which an unknown share reached the interface (Van Elshocht et al., Journal of Vacuum Science and Technology B 27, 209, 2009).", "limits": "There is no silicon channel, gate metal or fixed charge, and the layer was put at the interface by hand. The potentials have no explicit long-range electrostatics. PET-MAD's energies favour large dipoles more than r²SCAN's do, so it probably exaggerates differences between layers. The slab's free faces can set its gap. The melt's height is fixed by an assumed volume for each oxide, which the added thickness mostly repeats.", "note": "This is one small glass. Its step scatters from glass to glass by 0.6 to 1.2 V, depending on the layer, so only the mean of many is a prediction. A state's shares are as our DFT code divides it among the atoms, and another division would give other shares.", "caution": "Some of these results are doubtful; see the notes after them.", "zero_of_the_shifts": "The blank only adds HfO₂ to HfO₂, which should shift nothing, yet its vacuum step lies 0.26 ± 0.05 V from that of the stack with no layer, for an unknown cause. So the zero of these shifts is unsure by about that much, and those from the blank were mostly more negative than the measured ones.", "threshold_shift_of_all_cells_V": {"mean": -0.595, "standard_error": 0.078, "cells": 128, "mean_from_the_stack_with_no_layer": -0.33}, "r2SCAN": {"vacuum_step_hafnia_less_silica_eV": -0.417, "slab_gap_eV": 4.209, "highest_filled_state_shares": {"O": 0.93, "Si": 0.0, "Hf": 0.05, "Dy": 0.01, "Ca": 0.0}, "lowest_empty_state_shares": {"O": 0.68, "Si": 0.22, "Hf": 0.02, "Dy": 0.05, "Ca": 0.03}, "threshold_shift_V": -0.499, "largest_force_left_eV_per_angstrom": 0.103, "dopants": {"Ca": {"effective_coordination_number": 4.56, "oxygen_bond_angstrom": 2.347, "share_of_its_oxygens_on_Si": 0.45, "share_of_its_oxygens_on_Hf": 0.55}, "Dy": {"effective_coordination_number": 5.11, "oxygen_bond_angstrom": 2.235, "share_of_its_oxygens_on_Si": 0.36, "share_of_its_oxygens_on_Hf": 0.55}}, "Si_O_Si_bridges": 43, "oxygens_on_one_Si": 9, "O_O_bonds": 0}, "structure_from_the_learned_potentials": {"cell_angstrom": [10.5, 10.5, 30.0], "elements": "O O O O O O O O O O Si O O Si O Si O Si Si Si O O Si O Si Si O O O O O O O O O Si Si Si Si O O O O Si Si Si Si O O O O O O Si O Si Si Si O Si Si O O O Si O O O O O O O O O Hf O O Hf O O O O Hf Hf O Hf Hf O O O O O O O Hf Hf Hf O O O Hf O O O O Hf O O O O O Hf Hf O O O O Hf O O O Hf Hf O O Hf Hf O O O Hf O Hf O O Hf Hf O Hf O Hf O O O O Dy Dy O O Ca Dy O O O O O O Dy Ca O Dy Dy O", "tags": "1111110101100110011011001100011111101000000011001010110101000101010000002122121222221111211211111221122111122212122222112121221122222111112122111111111111111111111", "positions_angstrom": [[4.337, 6.557, 13.842], [7.583, 4.676, 10.373], [8.642, 9.722, 10.724], [10.117, 2.75, 11.316], [0.71, 0.459, 10.743], [8.545, 3.993, 13.212], [4.453, 9.65, 7.164], [9.252, 8.244, 14.388], [8.537, 1.467, 6.715], [8.353, 7.163, 10.835], [4.499, 5.556, 12.579], [7.376, 3.233, 5.402], [0.946, 4.693, 7.404], [2.252, 3.267, 13.024], [5.653, 0.323, 11.092], [6.876, 3.673, 9.325], [5.668, 2.308, 6.927], [4.917, 0.196, 12.523], [0.975, 2.093, 10.659], [7.638, 4.477, 6.443], [7.492, 6.335, 14.049], [6.985, 2.112, 9.789], [7.037, 1.801, 6.187], [3.736, 7.984, 9.223], [9.932, 3.993, 12.351], [10.017, 10.162, 9.944], [4.227, 7.091, 6.816], [0.634, 2.072, 6.995], [2.06, 8.692, 7.297], [7.275, 8.681, 12.768], [3.298, 4.465, 12.68], [4.486, 6.366, 11.169], [10.156, 8.197, 16.781], [0.753, 3.997, 13.323], [1.058, 9.415, 14.987], [10.15, 5.696, 7.428], [7.602, 8.526, 11.185], [1.544, 3.213, 7.733], [5.978, 0.838, 9.574], [6.539, 0.26, 5.81], [0.088, 8.867, 9.129], [5.784, 6.479, 8.792], [7.687, 3.846, 7.941], [4.573, 2.698, 8.053], [7.178, 4.757, 13.708], [5.026, 7.303, 9.975], [0.469, 8.68, 7.547], [9.09, 5.178, 6.302], [6.141, 8.382, 10.475], [5.279, 3.87, 8.968], [3.984, 9.466, 12.749], [10.352, 9.984, 6.772], [2.182, 2.335, 11.708], [7.66, 7.956, 14.195], [9.738, 0.863, 8.902], [0.154, 8.074, 15.211], [5.798, 6.813, 7.185], [8.834, 5.727, 10.355], [4.536, 1.378, 9.009], [9.944, 0.983, 7.302], [3.575, 8.362, 7.634], [6.683, 4.102, 15.101], [6.461, 5.6, 6.356], [2.48, 2.441, 14.354], [6.073, 9.755, 7.027], [5.17, 1.299, 13.591], [9.519, 5.755, 8.921], [6.605, 8.215, 6.875], [3.15, 3.108, 7.392], [6.627, 10.364, 8.442], [1.504, 2.949, 9.321], [10.481, 7.232, 7.03], [4.761, 1.35, 22.781], [10.221, 8.072, 20.022], [1.259, 8.071, 24.17], [1.256, 9.325, 22.587], [8.076, 7.947, 18.59], [6.508, 5.487, 23.07], [7.322, 3.18, 18.454], [1.261, 6.6, 22.782], [6.507, 4.112, 24.54], [8.255, 9.327, 22.587], [10.008, 5.488, 23.07], [4.761, 2.82, 24.172], [3.651, 7.369, 16.568], [1.219, 4.557, 20.362], [9.914, 1.305, 19.254], [9.95, 5.259, 21.027], [8.258, 6.602, 22.78], [8.447, 5.496, 18.942], [5.078, 2.424, 19.808], [1.262, 4.074, 22.59], [6.613, 7.897, 20.718], [9.99, 5.397, 16.788], [3.125, 7.119, 18.583], [1.38, 9.284, 20.349], [3.295, 1.394, 19.346], [3.01, 1.672, 24.598], [3.008, 4.113, 24.548], [1.34, 0.57, 19.249], [8.391, 3.993, 20.355], [10.004, 1.673, 24.597], [3.01, 6.923, 24.598], [6.51, 5.034, 20.746], [6.824, 8.616, 15.407], [6.57, 6.534, 19.097], [3.005, 1.586, 17.405], [6.508, 9.363, 24.546], [8.259, 1.355, 22.772], [4.759, 6.602, 22.779], [3.13, 0.047, 20.956], [10.006, 0.237, 23.071], [4.536, 4.249, 20.43], [6.507, 6.921, 24.597], [10.008, 6.923, 24.596], [4.765, 9.326, 22.585], [4.756, 4.075, 22.589], [3.008, 0.237, 23.07], [5.08, 8.01, 18.701], [10.344, 3.278, 19.478], [1.258, 1.35, 22.787], [4.916, 9.144, 20.49], [4.76, 8.071, 24.17], [10.028, 10.455, 20.922], [3.009, 9.364, 24.539], [8.259, 2.821, 24.166], [6.662, 1.319, 19.055], [10.09, 0.982, 17.259], [8.259, 4.079, 22.584], [6.513, 1.67, 24.595], [8.258, 8.072, 24.171], [10.007, 4.115, 24.542], [6.511, 0.235, 23.07], [2.98, 5.419, 21.028], [3.638, 4.138, 16.071], [9.904, 6.826, 18.285], [8.337, 9.067, 20.393], [6.537, 10.484, 20.881], [1.259, 2.823, 24.174], [6.475, 0.727, 17.071], [3.01, 5.485, 23.075], [10.004, 9.364, 24.542], [8.303, 10.468, 18.922], [3.099, 8.042, 20.443], [5.931, 4.758, 12.668], [8.056, 4.406, 16.899], [1.553, 10.48, 16.908], [1.177, 6.901, 14.8], [8.261, 2.03, 20.348], [8.469, 9.917, 16.745], [5.256, 9.385, 16.92], [6.657, 6.028, 17.141], [3.651, 10.118, 15.738], [4.818, 0.007, 18.934], [4.592, 5.525, 18.89], [2.678, 3.163, 20.037], [9.946, 5.322, 11.45], [4.959, 5.698, 15.866], [1.412, 4.784, 15.672], [1.356, 5.963, 18.836], [4.21, 2.044, 15.56], [3.032, 8.391, 14.473], [1.924, 8.762, 18.337]]}, "structure_after_r2SCAN": {"cell_angstrom": [10.5, 10.5, 30.0], "elements": "O O O O O O O O O O Si O O Si O Si O Si Si Si O O Si O Si Si O O O O O O O O O Si Si Si Si O O O O Si Si Si Si O O O O O O Si O Si Si Si O Si Si O O O Si O O O O O O O O O Hf O O Hf O O O O Hf Hf O Hf Hf O O O O O O O Hf Hf Hf O O O Hf O O O O Hf O O O O O Hf Hf O O O O Hf O O O Hf Hf O O Hf Hf O O O Hf O Hf O O Hf Hf O Hf O Hf O O O O Dy Dy O O Ca Dy O O O O O O Dy Ca O Dy Dy O", "tags": "1111110101100110011011001100011111101000000011001010110101000101010000002122121222221111211211111221122111122212122222112121221122222111112122111111111111111111111", "positions_angstrom": [[4.586, 6.535, 13.862], [7.619, 4.648, 10.375], [8.679, 9.727, 10.719], [10.221, 2.741, 11.345], [0.764, 0.454, 10.723], [8.724, 3.974, 13.254], [4.453, 9.65, 7.164], [9.58, 8.195, 14.266], [8.537, 1.467, 6.715], [8.386, 7.148, 10.802], [4.682, 5.552, 12.591], [7.376, 3.233, 5.402], [0.946, 4.693, 7.404], [2.422, 3.28, 12.994], [5.743, 0.304, 11.068], [6.876, 3.673, 9.325], [5.668, 2.308, 6.927], [5.058, 0.218, 12.511], [1.059, 2.081, 10.674], [7.638, 4.477, 6.443], [7.724, 6.326, 14.058], [6.987, 2.112, 9.764], [7.037, 1.801, 6.187], [3.736, 7.984, 9.223], [10.08, 4.002, 12.355], [10.048, 10.172, 9.945], [4.227, 7.091, 6.816], [0.634, 2.072, 6.995], [2.06, 8.692, 7.297], [7.449, 8.642, 12.772], [3.483, 4.457, 12.634], [4.58, 6.36, 11.179], [10.55, 8.29, 16.672], [0.936, 4.029, 13.265], [1.386, 9.485, 14.871], [10.15, 5.696, 7.428], [7.659, 8.515, 11.174], [1.544, 3.213, 7.733], [5.978, 0.838, 9.574], [6.539, 0.26, 5.81], [0.088, 8.867, 9.129], [5.784, 6.479, 8.792], [7.687, 3.846, 7.941], [4.573, 2.698, 8.053], [7.357, 4.756, 13.714], [5.051, 7.32, 9.981], [0.469, 8.68, 7.547], [9.09, 5.178, 6.302], [6.185, 8.382, 10.482], [5.279, 3.87, 8.968], [4.191, 9.447, 12.713], [10.352, 9.984, 6.772], [2.294, 2.317, 11.697], [7.969, 7.949, 14.168], [9.738, 0.863, 8.902], [0.496, 8.136, 15.099], [5.798, 6.813, 7.185], [8.864, 5.703, 10.364], [4.536, 1.378, 9.009], [9.944, 0.983, 7.302], [3.575, 8.362, 7.634], [6.876, 4.102, 15.106], [6.461, 5.6, 6.356], [2.721, 2.541, 14.36], [6.073, 9.755, 7.027], [5.36, 1.368, 13.5], [9.519, 5.755, 8.921], [6.605, 8.215, 6.875], [3.15, 3.108, 7.392], [6.627, 10.364, 8.442], [1.504, 2.949, 9.321], [10.481, 7.232, 7.03], [5.301, 1.499, 22.63], [10.73, 8.217, 19.902], [1.799, 8.22, 24.02], [1.796, 9.474, 22.437], [8.578, 8.059, 18.501], [7.048, 5.635, 22.92], [7.875, 3.273, 18.296], [1.801, 6.748, 22.632], [7.047, 4.26, 24.39], [8.795, 9.476, 22.437], [10.548, 5.637, 22.92], [5.301, 2.968, 24.022], [4.069, 7.494, 16.51], [1.747, 4.68, 20.235], [10.409, 1.438, 19.107], [10.482, 5.414, 20.867], [8.798, 6.751, 22.63], [8.93, 5.601, 18.795], [5.59, 2.563, 19.634], [1.802, 4.222, 22.44], [7.117, 8.035, 20.605], [10.448, 5.511, 16.684], [3.598, 7.236, 18.535], [1.877, 9.438, 20.221], [3.799, 1.527, 19.212], [3.55, 1.821, 24.448], [3.548, 4.262, 24.398], [1.84, 0.705, 19.101], [8.928, 4.119, 20.22], [10.544, 1.822, 24.447], [3.551, 7.072, 24.448], [7.024, 5.171, 20.589], [7.212, 8.666, 15.389], [7.079, 6.675, 18.975], [3.488, 1.672, 17.277], [7.048, 9.512, 24.395], [8.799, 1.504, 22.621], [5.299, 6.75, 22.628], [3.644, 0.206, 20.815], [10.546, 0.386, 22.921], [5.06, 4.378, 20.271], [7.047, 7.069, 24.447], [10.549, 7.072, 24.446], [5.305, 9.475, 22.435], [5.296, 4.223, 22.439], [3.548, 0.386, 22.92], [5.566, 8.13, 18.591], [10.866, 3.399, 19.368], [1.798, 1.498, 22.637], [5.432, 9.284, 20.361], [5.3, 8.22, 24.02], [10.546, 10.606, 20.777], [3.549, 9.513, 24.389], [8.799, 2.97, 24.016], [7.168, 1.444, 18.907], [10.565, 1.097, 17.127], [8.799, 4.228, 22.434], [7.053, 1.819, 24.444], [8.798, 8.22, 24.021], [10.547, 4.263, 24.391], [7.051, 0.383, 22.919], [3.516, 5.578, 20.852], [3.988, 4.25, 16.024], [10.388, 6.926, 18.188], [8.846, 9.205, 20.266], [7.057, 10.628, 20.733], [1.799, 2.972, 24.024], [6.958, 0.818, 16.94], [3.55, 5.634, 22.924], [10.544, 9.513, 24.392], [8.807, 10.591, 18.784], [3.599, 8.204, 20.341], [6.124, 4.766, 12.657], [8.508, 4.537, 16.742], [2.009, 10.574, 16.783], [1.534, 6.968, 14.708], [8.764, 2.164, 20.219], [8.911, 10.05, 16.619], [5.656, 9.525, 16.813], [7.163, 6.158, 17.018], [4.025, 10.192, 15.623], [5.316, 0.135, 18.804], [5.097, 5.627, 18.69], [3.21, 3.301, 19.902], [9.998, 5.321, 11.442], [5.339, 5.802, 15.921], [1.825, 4.874, 15.6], [1.848, 6.076, 18.701], [4.58, 2.23, 15.468], [3.358, 8.408, 14.471], [2.401, 8.875, 18.223]]}, "notes_on_the_results": {"known_limit": "Where our DFT code holds a lanthanide's 4f shell in the core, it uses pslibrary's PAW files with an added f projector. That projector was set by agreement with VASP, so a repeat in VASP isn't wholly independent. "}, "run_times": ["melt and quench of 2 cells with the learned potential PET-MAD, 64 runs (163 atoms): 2,611 to 8,496 s each on 4 vCPUs (AMD EPYC, Intel Xeon).", "r²SCAN relaxation in our DFT code, 128 runs (163 atoms): 133 to 1,072 s each on 16 vCPUs (AMD EPYC, Intel Xeon).", "HSE06 single point in our DFT code, 4 runs (163 atoms): 507 to 1,267 s each on 16 vCPUs (AMD EPYC, Intel Xeon)."]}